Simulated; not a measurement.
{"material": "TaNi₃ on AlGaAs₂(001)", "family": "metallic compounds on III–V and II–VI semiconductors", "design": {"semiconductor": "AlGaAs2", "face": "(001)", "contact": "TaNi3"}, "name": "TaNi₃ on AlGaAs₂(001)", "semiconductor": "AlGaAs2", "semiconductor_face": "(001)", "contact": "TaNi3", "contact_structure": "relaxed from COD 1522612", "contact_space_group": "I4/mmm", "spin": "none, so any magnetic order is left out", "terminating_element": null, "segregated_element": null, "method": "Periodic cells of alternating semiconductor and contact, each with two interfaces and its own orientation of the contact, which takes the strain. The learned potential PET-MAD chose each cell's endings and arrangement. Our DFT code then relaxed all but the semiconductor's middle in r²SCAN (with that build's own PAW datasets, at 480 eV). That build's own runs of the bulk crystals set its energies and levels against tables of the crystals' lattices, energies of formation and HSE06 band edges. Those tables and the comparison with measurements were made beforehand, with older builds of our DFT code. A barrier joins r²SCAN's Fermi level to the bulk's HSE06 band edges through the electrostatic potential in that middle, with spin–orbit coupling in the valence edge. It and the interface energy are means of the cell's two interfaces. The interface energy is against the bulk semiconductor and the strained contact, whose strain energy is the learned potential's, at the chemical potentials given, which are in the middle of any range that is left free, and against the pure element for any added atoms. That with no reservoir has each cell at the potentials that favour it least, of those that the two crystals allow with the difference between the two mixed elements held as given. A relaxation has settled once its forces are under 0.12 eV/Å and the next step promises under 0.03 eV, or once they are under 0.35 eV/Å and two steps have gained under 0.03 eV.", "check_against_measurements": {"summary": "This method failed its comparison with measurements on such contacts. Against 47 published barriers of cleanly laid contacts on III–V crystals, nearly all pure metals and two on an antimony-covered face, it was 0.30 eV off (root mean square), and 0.19 eV too low on average. The difference between two contacts on one crystal was 0.22 eV off, which is worse than the 0.17 eV of predicting none, though the difference between two semiconductors under one metal did beat that. These compounds, the ordered alloys and interface energies are unchecked. So these values are this method's, and aren't known to be a real contact's.", "properties": {}}, "notes": ["with one cell, the barrier is that of the arrangement found, and another search could give a different one", "arsenic's chemical potential is against its layers as r²SCAN relaxed them, which lie much further apart than in grey arsenic", "every interface is clean and at 0 K; the search lets the outer 3 to 4 Å of each crystal mix, which for a reactive metal can take up most or all of the contact, as that may be only 11 Å thick", "the search is short and can miss the lowest arrangement, and the barriers have no image lowering or band bending", "the k-mesh is shifted to leave out the zone's centre, so states at a band's very edge aren't sampled; a negative barrier means that the Fermi level lies in the band, and its size is rough", "VASP supplied the band edges' small steps from the k-mesh to the true extrema, and the spin–orbit shift", "the two mixed elements' chemical potentials differ as the energies of formation of AlAs and GaAs do, or as nearly as the contact allows", "AlGaAs₂ is an ordered crystal, which stands for the alloy with equal parts", "a parent compound's calculated gap is 0.2 to 0.4 eV too narrow, so this crystal's is probably narrower than the real alloy's"], "caution": "Some of these results are doubtful; see the notes after them.", "electron_barrier_eV": 0.95, "hole_barrier_eV": 0.79, "hse06_band_gap_eV": 1.74, "interface_energy_J_per_m2": null, "interface_energy_with_no_reservoir_J_per_m2": null, "values_are": "means over the cells", "cells_without_a_result": 0, "barrier_standard_error_eV": 0.19, "barrier_standard_error_is": "from the difference between a cell's two interfaces", "chemical_potentials_against_the_elements_eV": {"Al": -0.79, "Ga": -0.45, "As": -0.45, "Ta": -0.68, "Ni": -0.23}, "cells": [{"contact_face": "(001)", "contact_strains_percent": [-0.2, -0.2], "area_angstrom2": 64.5, "formula": "Al16As34Ga16Ni57Ta16", "electron_barrier_eV": 0.95, "hole_barrier_eV": 0.79, "interface_energy_J_per_m2": null, "rough_electron_barriers_at_the_semiconductors_upper_and_lower_faces_from_the_field_in_its_middle_eV": [1.14, 0.75], "k_mesh": [4, 4, 1], "largest_force_eV_per_angstrom": 0.054, "relaxation_settled": true, "thickest_mixed_layer_angstrom": 0.5, "contact_atoms": 73, "contact_atoms_over_3.6_angstrom_from_the_semiconductors": 41, "structure_from_the_learned_potential": {"lattice_angstrom": [[8.029, 0.0, 0.0], [0.0, 8.029, 0.0], [-0.958, -3.868, 36.042]], "species": ["Ta", "Ta", "Ni", "Ta", "Ta", "Ta", "Ni", "Ni", "Ni", "Ni", "Ni", "Ni", "Ni", "Ni", "Ni", "Ni", "Ni", "Ni", "Ni", "Ni", "As", "As", "Al", "Ni", "Al", "Al", "Ta", "Al", "As", "As", "As", "As", "Ga", "Ga", "Ga", "Ga", "As", "As", "As", "As", "Al", "Al", "Al", "Al", "As", "As", "As", "As", "Ga", "Ga", "Ga", "Ga", "As", "As", "As", "As", "Al", "Al", "Al", "Al", "As", "As", "As", "As", "Ga", "Ga", "Ga", "Ga", "As", "As", "As", "As", "Al", "Al", "Al", "Al", "As", "As", "As", "As", "Ga", "Ga", "Ni", "Ga", "Ga", "As", "As", "As", "As", "Ni", "Ni", "Ni", "Ni", "Ni", "Ni", "Ni", "Ni", "Ni", "Ni", "Ni", "Ni", "Ni", "Ni", "Ta", "Ni", "Ta", "Ta", "Ta", "Ta", "Ni", "Ni", "Ni", "Ni", "Ni", "Ni", "Ni", "Ni", "Ni", "Ni", "Ni", "Ni", "Ni", "Ni", "Ni", "Ta", "Ta", "Ta", "Ta", "Ta", "Ni", "Ni", "Ni", "Ni", "Ni", "Ni", "Ni", "Ni", "Ni", "Ni"], "cartesian_positions_angstrom": [[3.981, 0.519, -14.072], [7.196, 2.14, -14.064], [1.579, 1.32, -14.056], [0.77, 6.945, -14.054], [2.387, 3.732, -14.048], [5.593, 5.334, -14.034], [6.389, 7.735, -14.035], [4.802, 2.95, -13.996], [3.184, 6.149, -13.986], [7.983, 4.529, -13.975], [5.607, 1.355, -12.277], [0.01, 0.54, -12.259], [3.221, 2.114, -12.245], [0.793, 2.869, -12.229], [2.365, 7.81, -12.21], [1.53, 5.336, -12.209], [7.181, 6.091, -12.178], [4.029, 4.579, -12.179], [4.77, 6.964, -12.174], [6.416, 3.691, -12.051], [6.409, 7.898, -10.737], [2.552, 3.704, -10.631], [2.952, 6.341, -10.483], [0.671, 6.97, -10.447], [5.588, 5.366, -10.345], [1.692, 1.217, -10.327], [0.123, 4.338, -10.255], [5.803, 2.383, -10.053], [7.926, 2.076, -8.628], [3.82, 1.901, -8.632], [7.969, 6.095, -8.451], [4.14, 5.945, -8.414], [4.108, 8.03, -7.141], [3.945, 3.877, -7.131], [0.025, 3.993, -7.067], [8.026, 0.099, -7.037], [6.031, 0.018, -5.64], [5.99, 4.0, -5.704], [2.062, 0.004, -5.711], [2.008, 4.007, -5.646], [6.022, 6.022, -4.256], [6.022, 2.007, -4.256], [2.007, 6.022, -4.256], [2.007, 2.007, -4.256], [0.0, 6.022, -2.844], [0.0, 2.007, -2.844], [4.015, 6.022, -2.844], [4.015, 2.007, -2.844], [0.0, 0.0, -1.422], [0.0, 4.015, -1.422], [4.015, 0.0, -1.422], [4.015, 4.015, -1.422], [6.022, 0.0, -0.0], [6.022, 4.015, -0.0], [2.007, 0.0, -0.0], [2.007, 4.015, -0.0], [6.022, 6.022, 1.411], [6.022, 2.007, 1.411], [2.007, 6.022, 1.411], [2.007, 2.007, 1.411], [0.0, 6.022, 2.822], [0.0, 2.007, 2.822], [4.015, 6.022, 2.822], [4.015, 2.007, 2.822], [0.0, 0.0, 4.245], [0.0, 4.015, 4.245], [4.015, 0.0, 4.245], [4.015, 4.015, 4.245], [6.04, -0.044, 5.694], [6.001, 4.014, 5.653], [1.986, 0.022, 5.684], [2.034, 4.042, 5.664], [6.004, 2.01, 7.053], [1.979, 6.039, 7.096], [2.065, 2.049, 7.096], [5.948, 5.966, 7.133], [4.063, 1.512, 8.439], [-0.006, 2.475, 8.455], [7.993, 5.889, 8.531], [3.938, 5.95, 8.639], [0.043, 0.184, 9.062], [3.926, 3.637, 9.428], [7.82, 2.999, 10.836], [4.072, 6.945, 10.975], [0.478, 5.325, 10.991], [1.595, 7.812, 11.028], [2.157, 2.614, 11.16], [6.836, 0.678, 11.237], [5.585, 3.901, 11.249], [3.042, 0.722, 12.659], [7.861, 7.093, 12.687], [2.257, 6.255, 12.704], [0.618, 1.466, 12.716], [5.398, 7.863, 12.747], [3.825, 3.125, 12.764], [4.67, 5.479, 12.765], [6.199, 2.273, 12.791], [7.059, 4.716, 12.801], [1.393, 3.942, 12.811], [3.829, 7.097, 14.518], [7.045, 0.665, 14.536], [2.22, 2.272, 14.54], [0.617, 5.508, 14.565], [1.438, 7.889, 14.572], [5.438, 3.875, 14.585], [4.617, 1.468, 14.611], [6.244, 6.296, 14.614], [3.03, 4.696, 14.618], [7.847, 3.078, 14.63], [7.856, 7.104, 16.432], [4.635, 5.492, 16.445], [1.421, 3.882, 16.444], [6.238, 2.27, 16.441], [3.021, 0.664, 16.431], [2.225, 6.299, 16.437], [7.042, 4.687, 16.448], [3.824, 3.075, 16.442], [0.626, 1.463, 16.429], [5.435, 7.899, 16.438], [1.423, 7.899, 18.297], [6.243, 6.294, 18.294], [3.028, 4.685, 18.294], [7.845, 3.076, 18.291], [4.632, 1.473, 18.289], [2.222, 2.27, 18.297], [7.045, 0.669, 18.294], [3.831, 7.097, 18.297], [0.621, 5.491, 18.298], [5.435, 3.879, 18.295], [0.618, 1.469, 20.161], [5.435, 7.904, 20.147], [2.227, 6.297, 20.149], [7.038, 4.679, 20.143], [3.83, 3.069, 20.15], [3.028, 0.672, 20.159], [7.848, 7.102, 20.152], [4.636, 5.487, 20.143], [1.418, 3.872, 20.143], [6.234, 2.268, 20.152]]}, "structure_relaxed_in_r2scan": {"lattice_angstrom": [[8.029, 0.0, 0.0], [0.0, 8.029, 0.0], [-0.95, -3.864, 36.096]], "species": ["Ta", "Ta", "Ni", "Ta", "Ta", "Ta", "Ni", "Ni", "Ni", "Ni", "Ni", "Ni", "Ni", "Ni", "Ni", "Ni", "Ni", "Ni", "Ni", "Ni", "As", "As", "Al", "Ni", "Al", "Al", "Ta", "Al", "As", "As", "As", "As", "Ga", "Ga", "Ga", "Ga", "As", "As", "As", "As", "Al", "Al", "Al", "Al", "As", "As", "As", "As", "Ga", "Ga", "Ga", "Ga", "As", "As", "As", "As", "Al", "Al", "Al", "Al", "As", "As", "As", "As", "Ga", "Ga", "Ga", "Ga", "As", "As", "As", "As", "Al", "Al", "Al", "Al", "As", "As", "As", "As", "Ga", "Ga", "Ni", "Ga", "Ga", "As", "As", "As", "As", "Ni", "Ni", "Ni", "Ni", "Ni", "Ni", "Ni", "Ni", "Ni", "Ni", "Ni", "Ni", "Ni", "Ni", "Ta", "Ni", "Ta", "Ta", "Ta", "Ta", "Ni", "Ni", "Ni", "Ni", "Ni", "Ni", "Ni", "Ni", "Ni", "Ni", "Ni", "Ni", "Ni", "Ni", "Ni", "Ta", "Ta", "Ta", "Ta", "Ta", "Ni", "Ni", "Ni", "Ni", "Ni", "Ni", "Ni", "Ni", "Ni", "Ni"], "cartesian_positions_angstrom": [[3.97, 0.528, -14.076], [7.181, 2.142, -14.07], [1.563, 1.313, -14.058], [0.766, 6.935, -14.079], [2.377, 3.728, -14.067], [5.581, 5.33, -14.051], [6.385, 7.736, -14.018], [4.792, 2.946, -13.995], [3.177, 6.148, -13.978], [7.977, 4.529, -13.987], [5.591, 1.345, -12.266], [-0.02, 0.517, -12.265], [3.201, 2.118, -12.267], [0.781, 2.852, -12.241], [2.352, 7.797, -12.228], [1.521, 5.332, -12.224], [7.167, 6.103, -12.194], [4.043, 4.572, -12.18], [4.77, 6.979, -12.177], [6.421, 3.688, -12.053], [6.397, 7.9, -10.716], [2.547, 3.727, -10.62], [2.944, 6.333, -10.509], [0.673, 6.963, -10.454], [5.613, 5.383, -10.348], [1.69, 1.227, -10.378], [0.137, 4.287, -10.232], [5.827, 2.39, -10.07], [7.94, 2.041, -8.617], [3.838, 1.935, -8.632], [7.961, 6.076, -8.461], [4.148, 5.962, -8.43], [4.107, 8.044, -7.148], [3.956, 3.89, -7.138], [0.038, 3.99, -7.067], [8.018, 0.065, -7.026], [6.024, 0.017, -5.637], [6.0, 4.002, -5.707], [2.064, 0.001, -5.712], [2.016, 4.009, -5.649], [6.022, 6.022, -4.256], [6.022, 2.007, -4.256], [2.007, 6.022, -4.256], [2.007, 2.007, -4.256], [0.0, 6.022, -2.844], [0.0, 2.007, -2.844], [4.015, 6.022, -2.844], [4.015, 2.007, -2.844], [0.0, 0.0, -1.422], [0.0, 4.015, -1.422], [4.015, 0.0, -1.422], [4.015, 4.015, -1.422], [6.022, 0.0, 0.0], [6.022, 4.015, 0.0], [2.007, 0.0, 0.0], [2.007, 4.015, 0.0], [6.022, 6.022, 1.411], [6.022, 2.007, 1.411], [2.007, 6.022, 1.411], [2.007, 2.007, 1.411], [0.0, 6.022, 2.822], [0.0, 2.007, 2.822], [4.015, 6.022, 2.822], [4.015, 2.007, 2.822], [0.0, 0.0, 4.245], [0.0, 4.015, 4.245], [4.015, 0.0, 4.245], [4.015, 4.015, 4.245], [6.039, -0.043, 5.678], [5.999, 4.017, 5.642], [1.99, 0.022, 5.668], [2.033, 4.044, 5.654], [6.009, 2.012, 7.044], [1.99, 6.045, 7.098], [2.076, 2.05, 7.082], [5.95, 5.969, 7.133], [4.067, 1.49, 8.414], [0.001, 2.47, 8.429], [8.003, 5.904, 8.517], [3.946, 5.946, 8.649], [0.032, 0.197, 9.086], [3.936, 3.607, 9.443], [7.832, 3.008, 10.815], [4.044, 6.938, 11.001], [0.488, 5.317, 11.002], [1.58, 7.814, 11.052], [2.159, 2.596, 11.165], [6.814, 0.683, 11.234], [5.608, 3.888, 11.238], [3.05, 0.742, 12.654], [7.849, 7.099, 12.696], [2.257, 6.237, 12.707], [0.603, 1.471, 12.733], [5.402, 7.859, 12.761], [3.835, 3.128, 12.758], [4.67, 5.455, 12.76], [6.204, 2.279, 12.795], [7.055, 4.706, 12.814], [1.395, 3.924, 12.816], [3.825, 7.098, 14.515], [7.042, 0.666, 14.548], [2.216, 2.276, 14.535], [0.612, 5.51, 14.565], [1.437, 7.891, 14.574], [5.434, 3.878, 14.581], [4.609, 1.469, 14.611], [6.239, 6.295, 14.62], [3.024, 4.701, 14.619], [7.848, 3.079, 14.643], [7.854, 7.104, 16.44], [4.63, 5.492, 16.454], [1.421, 3.884, 16.454], [6.233, 2.272, 16.45], [3.016, 0.663, 16.442], [2.222, 6.3, 16.447], [7.038, 4.689, 16.459], [3.823, 3.074, 16.448], [0.624, 1.465, 16.44], [5.43, 7.899, 16.444], [1.419, 7.897, 18.319], [6.239, 6.296, 18.316], [3.024, 4.686, 18.321], [7.844, 3.078, 18.317], [4.628, 1.472, 18.318], [2.222, 2.272, 18.319], [7.04, 0.671, 18.316], [3.831, 7.099, 18.319], [0.617, 5.492, 18.32], [5.43, 3.882, 18.319], [0.617, 1.468, 20.185], [5.43, 7.906, 20.183], [2.223, 6.296, 20.174], [7.034, 4.687, 20.173], [3.832, 3.07, 20.186], [3.024, 0.674, 20.19], [7.845, 7.099, 20.182], [4.629, 5.49, 20.175], [1.419, 3.876, 20.174], [6.234, 2.272, 20.183]]}}], "notes_on_the_results": {"why_null": "Values of interface_energy_J_per_m2 and interface_energy_with_no_reservoir_J_per_m2 that aren't known to be sound are left out.", "notes": ["the search could add or remove atoms at the chemical potentials given, as if from a reservoir", "along (001) this ordered alloy is a stack of pure planes, and the search tried only three of each face's four endings, so which parent compound's layer meets the contact, and a surplus of up to a plane, may come from that limit or from only a slight preference"]}, "run_times": ["structure search with the learned potential PET-MAD (139 atoms): 907 s on 16 vCPUs (Intel Xeon).", "r²SCAN relaxation of a contact's cell in our DFT code (139 atoms): 106 s on 16 vCPUs (AMD EPYC).", "r²SCAN single point of a contact's cell in our DFT code (139 atoms): 100 s on 32 vCPUs (AMD EPYC).", "r²SCAN single point of the bulk semiconductor in our DFT code (4 atoms): 3 s on 16 vCPUs (AMD EPYC).", "r²SCAN single points of the bulk references in our DFT code, 4 runs (2 to 4 atoms): 6 to 17 s each on 8 vCPUs (AMD EPYC, Intel Xeon).", "r²SCAN single points of the bulk references in our DFT code, 3 runs (1 atoms): 3 to 5 s each on 16 vCPUs (AMD EPYC)."]}